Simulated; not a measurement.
{"formula": "Sc5Ir4Al", "space_group": "P4/mmm", "property": "plasma frequency and Fermi velocity", "method": {"name": "r²SCAN", "program": "The DFT code and BoltzTraP2 26.3.1", "known_error": "In our tests on 28 metals, its plasma frequencies missed the measured ones by 13% in the median and were mostly too high, most of all in the magnets Fe and FeSn, at 1.7 and 2.6 times the measured."}, "notes": ["BoltzTraP2 interpolated the bands from 1965 irreducible k-points. The sums over the Fermi surface are at 300 K, without spin–orbit coupling. The plasma frequency is Drude's, unscreened. All electrons are taken to have one mean free path λ, which isn't calculated. Correlations that make electrons heavier are left out.", "These are the figures of the magnetic order that is given, and can change much with that order."], "caution": "The crystal's structure or ground state is in some doubt; see the notes after the results.", "structure": {"cell": {"a": 3.236, "c": 16.301}, "sites": [["Sc", "1a", 0, 0, 0], ["Sc", "2g", 0, 0, 0.1959], ["Sc", "2g", 0, 0, 0.3906], ["Ir", "2h", 0.5, 0.5, 0.0984], ["Ir", "2h", 0.5, 0.5, 0.2964], ["Al", "1d", 0.5, 0.5, 0.5]], "relaxed_in": "r²SCAN", "starting_structure": "a calculated one from the Alexandria database"}, "values": {"plasma_frequency_eV": 3.35, "rms_fermi_velocity_1e5_m_per_s": 4.71, "resistivity_times_mean_free_path_1e-16_ohm_m2": 23.2, "lowest_plasma_frequency_eV": 3.17, "highest_plasma_frequency_eV": 3.44, "resistivity_times_mean_free_path_along_best_axis_1e-16_ohm_m2": 19.9, "resistivity_times_mean_free_path_along_worst_axis_1e-16_ohm_m2": 34.6, "spin_polarisation_of_current_percent": 13}, "ground_state": {"method": "r²SCAN", "program": "dft", "energy_above_hull_meV_per_atom": 37, "magnetic_order": "ferromagnetic", "kind_of_order_is_decided_in_this_method": false}, "notes_on_the_results": {"notes": ["The plasma frequency is 3.44 eV in the ab plane and 3.17 along c, with a root mean square of 3.35.", "The resistivity times λ is 19.9 × 10⁻¹⁶ Ω m² in the ab plane and 34.6 along c, with a harmonic mean of 23.2.", "The mean plasma frequency is 2.52 eV for the majority spin and 2.22 eV for the minority spin, which add in squares. In these sums the two spins have 0.19 and 0.15 states per eV and atom, with root-mean-square velocities of 4.73 and 4.69 × 10⁵ m/s. With one relaxation time, the current's spin polarisation is 13%, in favour of the majority spin.", "The remaining notes are on the crystal's structure and ground state.", "The magnetic order is undecided, since no order with opposed spins was tried. DFT often gives a metal weak moments that the real one lacks, so this one's may not be real."]}, "run_times": {"this_property": ["r²SCAN single point with band energies, 13 runs (10 atoms, 484 k-points, spin-polarised): from 20 s (bands at 56 k-points) to 39 s (bands at 491 k-points) on 16 vCPUs (AMD EPYC), summing to 6.5 min.", "BoltzTraP2, band interpolation and Boltzmann transport, 5 runs (10 atoms, 24 bands): from 46 s (304 irreducible k-points) to 1.9 min (1,965 irreducible k-points) on 4 vCPUs (AMD EPYC), summing to 5.3 min.", "Together these used 2.1 vCPU-hours."]}}